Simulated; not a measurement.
{"formula": "KLiReF6", "space_group": "P-31c", "property": "band gap", "method": {"name": "HSE06, without phonons or spin–orbit coupling", "program": "dft", "known_error": "In our one test on a magnet of a 4d or 5d metal HSE06's gap was about 2 eV wider than the measured one, and in 44 magnetic insulators of 3d metals it missed by 0.7 eV on average."}, "notes": ["The least direct gap is taken within one spin.", "Excitations within a partly filled d shell can absorb light far below this gap.", "Spin–orbit coupling, which is left out, may change this gap.", "The remaining notes are on the crystal's structure and ground state.", "The magnetic orders were compared without spin–orbit coupling, which is strong on Re, and can change which is lowest.", "r²SCAN can choose the wrong magnetic order, or give one to a crystal that really has none."], "caution": "The crystal's structure or ground state is in some doubt; see the notes after the results.", "values": {"band_gap_eV": 4.19, "gap_type": "between opposite spins", "valence_top_at": "M", "conduction_bottom_at": "Γ", "least_direct_gap_eV": 5.57, "least_direct_gap_at": "Γ", "band_gap_with_spin_orbit_eV": null}, "structure": {"cell": {"a": 5.279, "c": 11.569}, "sites": [["K", "2b", 0, 0, 0], ["Li", "2c", "1/3", "2/3", 0.25], ["Re", "2d", "2/3", "1/3", 0.25], ["F", "12i", 0.0113, 0.3693, 0.6566]], "relaxed_in": "r²SCAN", "starting_structure": "a calculated one from the Alexandria database"}, "ground_state": {"method": "r²SCAN", "program": "dft", "energy_above_hull_meV_per_atom": 20, "band_gap_eV": 2.7, "band_gap_with_spin_orbit_eV": 2.31, "magnetic_order": "ferromagnetic", "kind_of_order_is_decided_in_this_method": false}, "notes_on_the_results": {"notes": ["The valence top is in the majority spin, and the conduction bottom in the other.", "HSE06 with spin–orbit coupling isn't set up here for magnets. The change that the coupling makes in r²SCAN would leave a gap of 3.80 eV, but what it does to this partly filled shell there needn't hold in HSE06.", "The remaining notes are on the crystal's structure and ground state.", "The magnetic order is undecided, since the lowest states are too close to rank with confidence."]}, "run_times": {"this_property": ["HSE06 single point (18 atoms, 32 k-points, spin-polarised): 42 s on 16 vCPUs (Intel Xeon)."]}}